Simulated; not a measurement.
{"formula": "La2Np2O7", "space_group": "Fd-3m", "property": "relaxed structure and formation energy", "method": {"name": "r²SCAN", "program": "dft", "known_error": "On compounds of Pa to Cm in our tests, with or without rVV10, it missed over 50 measured formation enthalpies by 0.07 to 0.08 eV per atom and 147 volumes by 2.2% on average."}, "notes": ["A learned potential took the relaxation's first steps, and DFT finished it. No distortion of lower symmetry was looked for, except any that an order of spins or orbitals brings, so the crystal may be unstable against one.", "The values with spin–orbit coupling rest on a further run, with no atom moved and the spins started along c. All the others leave it out. With Pa to Cm we haven't tested the coupling's effect on the formation energy against measurement, and it can differ much between functionals and between programs.", "The hull is built from a list of measured and predicted phases of these elements, in the same method. Most of those were relaxed by a learned potential and then loosely by DFT, which in a few left the potential's cell as it was.", "In our tests the cohesive energies of Th to Cm missed by up to 1 eV per atom.", "A label such as O1 counts that element's sites, in the structure's order.", "The formation energy is relative to double hcp La, α-Np and O₂ molecules.", "Our list of phases has no other structure of this formula, so none was compared.", "A partly filled 5f shell has several states in r²SCAN, and a calculation can end in one that is up to 0.1 eV per atom above the lowest, with another gap and another ranking of the magnetic orders.", "The moments on neptunium are the spins alone, without the orbital moment, which opposes the spin and is usually as large or larger. The real moments on neptunium, and their order, may be quite different, or they may vanish.", "Neptunium has no stable isotope, so this crystal is radioactive.", "With spin–orbit coupling a gap in r²SCAN is usually too narrow, so it needn't be nearer the real one than the gap without.", "r²SCAN can choose the wrong magnetic order, or give one to a crystal that really has none."], "values": {"formation_energy_eV_per_atom": -3.658, "energy_above_hull_meV_per_atom": 28, "cohesive_energy_eV_per_atom": 6.97, "band_gap_eV": 0.89, "gap_is_direct": true, "least_direct_gap_eV": 0.89, "density_g_per_cm3": 8.21, "volume_Å3_per_atom": 15.89, "magnetic_order": "ferromagnetic", "kind_of_order_is_decided_in_this_method": true, "net_moment_μB_per_formula_unit": 6.0, "formation_energy_with_spin_orbit_eV_per_atom": -3.661, "band_gap_with_spin_orbit_eV": 0.62, "dimensions_of_bonding": 3, "is_polar": false, "nearest_neighbours_Å": {"Np–O": 2.23, "La–O": 2.42}, "neighbours": {"La": "8 O (2 at 2.42 and 6 at 2.65 Å) [distorted LaO₈ cube]", "Np": "6 O at 2.23 Å [NpO₆ octahedron, angles 79 to 101°]", "O1": "4 La at 2.42 Å", "O2": "2 Np at 2.23 Å (125° apart) and 2 La at 2.65 Å"}, "shortest_distances_of_other_pairs_Å": {"La–La": 3.95, "La–Np": 3.95, "Np–Np": 3.95}, "lowest_mixture_of_other_formulas": [{"formula": "NpO2", "space_group": "Fm-3m", "share_of_atoms": 0.545, "formation_energy_eV_per_atom": -3.689, "structure_is_from": "the Materials Project"}, {"formula": "La2O3", "space_group": "P-3m1", "share_of_atoms": 0.455, "formation_energy_eV_per_atom": -3.683, "structure_is_from": "the Materials Project"}], "energy_above_that_mixture_meV_per_atom": 28}, "structure": {"origin_choice": 2, "cell": {"a": 11.182}, "sites": [["La", "16c", 0, 0, 0], ["Np", "16d", 0.5, 0.5, 0.5], ["O", "8a", 0.125, 0.125, 0.125], ["O", "48f", 0.4072, 0.125, 0.125]], "relaxed_in": "r²SCAN", "before_relaxation": {"source": "a calculated one from the Alexandria database", "space_group": "Fd-3m", "origin_choice": 2, "cell": {"a": 11.144}, "sites": [["La", "16c", 0, 0, 0], ["Np", "16d", 0.5, 0.5, 0.5], ["O", "8a", 0.125, 0.125, 0.125], ["O", "48f", 0.4067, 0.125, 0.125]]}}, "notes_on_the_results": {"notes": ["Through its 8 O, La shares edges with 6 La and 6 Np. Through its 6 O, Np shares edges with 6 La, and corners with 6 Np (Np–O–Np 125°).", "The band gap is direct, at Γ. Both edges of the gap belong to the majority spin. r²SCAN puts the filled 5f levels of neptunium too high and the empty ones too low, so the real gap may be much wider than r²SCAN's, as it was by 1.5 to 2 eV in our tests of three dioxides."]}, "run_times": {"relaxation_and_ground_state": ["The learned potential PET-OMat, first guess at the structure, which DFT may not use (22 atoms): 9 s on 4 vCPUs (Intel Xeon).", "r²SCAN single point, 5 runs (22 atoms): from 27 s (3×3×3 k-mesh, spin-polarised) to 1.8 min (128 k-points, spin-polarised) on 4 vCPUs (Intel Xeon), summing to 5.1 min.", "r²SCAN single point, 6 runs (spin-polarised): from 27 s (22 atoms, 4×4×4 k-mesh, light settings) to 4.0 min (44 atoms, 64 k-points) on 16 vCPUs (Intel Xeon), summing to 11 min.", "r²SCAN relaxation (22 atoms, 4×4×4 k-mesh, spin-polarised, 7 steps): 2.1 min on 16 vCPUs (Intel Xeon).", "r²SCAN single point with band energies, 3 runs (22 atoms, spin-polarised): from 36 s (128 k-points, bands at 2 k-points) to 44 s (128 k-points, bands at 32 k-points) on 16 vCPUs (Intel Xeon), summing to 1.9 min.", "r²SCAN+SOC single point with band energies, 2 runs (22 atoms, 4×4×4 k-mesh): 6.9 min (bands at 11 k-points) and 14 min (with a search for the band edges over many further k-points) on 16 vCPUs (Intel Xeon).", "Together these used 9.8 vCPU-hours."]}}